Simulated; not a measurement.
{"formula": "BiNiTe", "space_group": "Pmn2_1", "property": "electric field gradients and quadrupole couplings", "method": {"name": "r²SCAN", "program": "our DFT code", "known_error": "In our tests on 74 crystals, 83 quadrupole couplings of various elements lay typically 10% from the measured ones, and within 25% four times in five, though small ones can be far off."}, "notes": ["The gradients are for atoms at rest. Vzz is the tensor's principal value of largest size. A coupling is the size of eQVzz/h, for the isotope's tabulated quadrupole moment Q (Stone, IAEA, INDC(NDS)-0833, 2021, and for Bi arXiv:2503.19488). The gradients are calculated with harder PAW data than usual, which can change the gradients at elements other than Bi by about a tenth.", "Spin–orbit coupling is left out, which can move the gradients at and beside Bi and Te. In our tests it moved some heavy elements' by next to nothing, and Bi's in Bi₂Se₃ by over half.", "The gradient at Ni is less sure than the known error says. In our repeats of gradients over 0.3 × 10²¹ V/m² that passed our other checks, our DFT code's and VASP's sizes differed by over a quarter at 17 of 48 sites of Ni and 12 of 44 of Ir, against 4% of all others."], "caution": "Some of these results are doubtful; see the notes after them.", "values": {"sites": {"Bi": {"Vzz_1e21_V_per_m2": 56.8, "asymmetry": 0.01, "Vzz_axis": "at 82° to its shortest bond (to Ni)", "isotope": "209Bi", "quadrupole_coupling_size_MHz": 580, "highest_NQR_line_MHz": 96.6}, "Ni": {"Vzz_1e21_V_per_m2": 1.89, "asymmetry": 0.02, "isotope": "61Ni", "quadrupole_coupling_size_MHz": 7.4, "highest_NQR_line_MHz": 3.7}, "Te": {"Vzz_1e21_V_per_m2": 13.2, "asymmetry": 0.86}}}, "structure": {"cell": {"a": 4.006, "b": 5.421, "c": 6.447}, "sites": [["Bi", "2a", 0, 0.0197, 0], ["Ni", "2a", 0, 0.2691, 0.3599], ["Te", "2a", 0, 0.4711, 0.7211]], "relaxed_in": "r²SCAN", "starting_structure": "a calculated one from the Open Quantum Materials Database"}, "ground_state": {"method": "r²SCAN", "program": "our DFT code", "energy_above_hull_meV_per_atom": 0, "magnetic_order": "none"}, "notes_on_the_results": {"notes": ["Among the atoms of Bi, Vzz lies along 2 different directions.", "By Löwdin's projections, Bi's p orbital along the axis of Vzz holds 0.88 electrons, and the two across it 1.13 each on average. These counts move charge from anions to cations, so they compare only between sites with like neighbours, and to about 0.03 electron. In our tests such counts followed large changes of a gradient, but not always those of about 10%.", "At Ni and Te, a coarser mesh of k-points may change the gradient by up to a quarter, or by 0.04 × 10²¹ V/m² where it is small.", "Where the asymmetry is near 1, Vzz's sign and axis say little.", "The remaining notes are on the crystal's structure and ground state.", "An estimate puts this formula's other structure higher. It rests on a stored DFT result in our DFT code's r²SCAN+rVV10, shifted by a fit to the scale of our DFT code's r²SCAN. Only the shift depends on a structure that a learned potential relaxed."]}, "run_times": {"this_property": ["Our DFT code, r²SCAN single point with electric field gradients (6 atoms, 2,772 k-points, 800 eV cutoff): 77 s on 16 vCPUs (AMD EPYC).", "Our DFT code, r²SCAN single point with electric field gradients (6 atoms, 1,344 k-points, 800 eV cutoff): 2.2 min on 4 vCPUs (AMD EPYC).", "Our DFT code, r²SCAN single point (6 atoms, 630 k-points): 44 s on 4 vCPUs (AMD EPYC).", "Together these used 32 vCPU-minutes."]}}